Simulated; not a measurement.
{"formula": "GdRh2Si2", "space_group": "I4/mmm", "property": "relaxed structure and ground state", "method": {"name": "revPBE+D3", "program": "dft", "in_general": "The crystal is relaxed with density functional theory in a plane-wave PAW code, using revPBE+D3, with spin. That is revPBE, a GGA functional, with the D3(BJ) correction for dispersion forces. DFT starts from a learned potential's guess (PET-MAD or PET-OMat) where that lies near the starting structure, and from the starting structure too where the guess goes far. A few collinear magnetic orders are tried wherever a moment survives, and the relaxation keeps the starting symmetry unless such an order lowers it. All this is at 0 K, for perfectly ordered crystals, without zero-point energy, spin–orbit coupling or a Hubbard U."}, "values": {"volume_Å3_per_atom": 15.83, "density_g_per_cm3": 8.79, "formation_energy_eV_per_atom": -1.207, "band_gap_eV": 0.0, "magnetic_order": "antiferromagnetic", "net_spin_moment_μB_per_formula_unit": 0.0, "largest_atomic_spin_moment_μB": 7.01}, "structure": {"cell": {"a": 4.002, "c": 9.884}, "sites": [["Gd", "2a", 0, 0, 0], ["Rh", "4d", 0, 0.5, 0.25], ["Si", "4e", 0, 0, 0.3793]], "relaxed_in": "revPBE+D3", "starting_structure": "a calculated one from the Materials Project", "before_relaxation": {"space_group": "I4/mmm", "cell": {"a": 4.054, "c": 10.013}, "sites": [["Gd", "2a", 0, 0, 0], ["Rh", "4d", 0, 0.5, 0.25], ["Si", "4e", 0, 0, 0.3769]]}}, "notes_on_the_results": {"notes": ["Relaxed GdRh₂Si₂: space group I4/mmm, 5 atoms in the primitive cell, 15.83 Å³ per atom, 8.79 g/cm³", "Neighbours: Gd has 8 Si at 3.07 Å and 8 Rh at 3.18 Å. Rh has 4 Si at 2.37 Å, 4 Rh at 2.83 Å and 4 Gd at 3.18 Å. Si has 4 Rh at 2.37 Å, 1 Si at 2.39 Å and 4 Gd at 3.07 Å.", "Formation energy: −1.207 eV per atom, from hcp Gd (space group P6_3/mmc, antiferromagnetic in revPBE+D3, unlike the real metal), fcc Rh (space group Fm-3m) and Si (space group Fd-3m).", "Magnetism: antiferromagnetic, with no net moment. Spins are parallel out to 5.66 Å, and opposed in all of the Gd–Gd pairs at 5.70 Å and in none at 8.00 Å. The spins form alternating (001) layers, 4.9 Å apart. The moments within atomic spheres, whose radii are about 0.4 of each atom's shortest bond and so grow with it, are Gd ±7.01 μB.", "This is the lowest state found from four collinear starts. On the structure relaxed from parallel spins, rougher runs with fewer k-points give the states these energies in meV per Gd, by the share of Gd–Gd pairs that are opposed: this order (none at 4.00 Å, none at 5.66 Å and all at 5.69 Å), −20; all at 4.00 Å, none at 5.66 Å and half at 5.69 Å, −6.7; half at 4.00 Å, all at 5.66 Å and half at 5.69 Å, −2.3; parallel, 0. With each relaxed and with the full k-points, this state lies 21 meV per Gd below parallel spins.", "Band gap (revPBE+D3): none, so it is a metal. The density of states at the Fermi level, averaged over about 0.1 eV, is 0.33 per eV per atom."]}, "run_times": {"this_calculation": ["revPBE+D3 single point, 10 runs (spin-polarised): from 4 s (5 atoms, 128 k-points) to 13 s (10 atoms, 576 k-points) on 4 vCPUs (AMD EPYC), summing to 72 s.", "revPBE+D3 relaxation (5 atoms, 512 k-points, spin-polarised, 6 steps): 10 s on 4 vCPUs (AMD EPYC).", "revPBE+D3 relaxation, 2 runs (spin-polarised, 3 steps): 11 s (5 atoms, 1,125 k-points) and 13 s (10 atoms, 576 k-points) on 16 vCPUs (Intel Xeon).", "revPBE+D3 single point with band energies (10 atoms, 576 k-points, bands at 148 k-points, spin-polarised): 25 s on 16 vCPUs (AMD EPYC).", "s-dftd3, D3 dispersion energies at several volumes (5 atoms): 1 s on 4 vCPUs (AMD EPYC).", "Together these used 19 vCPU-minutes."]}}